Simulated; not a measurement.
{"formula": "Y5MgRh6", "space_group": "Immm", "property": "relaxed structure and formation energy", "method": {"name": "r²SCAN", "program": "dft", "known_error": "On alloys and other crystals with few anions or none in our tests, it missed measured formation enthalpies by 0.05 eV per atom and volumes by 1.5% on average. Its competing phases and elements may have used any of our builds. Put on one zero, their energies agreed within 0.13 meV per atom in nine of ten, but about one magnetic run in fifty ended in another state."}, "notes": ["A learned potential took the relaxation's first steps, and DFT finished it. No distortion of lower symmetry was looked for, except any that an order of spins or orbitals brings, so the crystal may be unstable against one.", "The hull is built from a list of measured and predicted phases of these elements, in the same method. Most of those were relaxed by a learned potential and then loosely by DFT, which in a few left the potential's cell as it was.", "In our tests the cohesive energies of 22 transition metals missed by 0.4 eV per atom on average, and a compound carries its elements' errors in proportion.", "The states at the Fermi level are averaged over about 0.1 eV.", "A label such as Y1 counts that element's sites, in the structure's order.", "The formation energy is relative to hcp Y (ferromagnetic in r²SCAN, unlike the real metal; the moments lower that metal by about 40 meV per Y atom), hcp Mg and fcc Rh.", "Our list of phases has no other structure of this formula, so none was compared."], "values": {"formation_energy_eV_per_atom": -0.823, "energy_above_hull_meV_per_atom": 0, "cohesive_energy_eV_per_atom": 5.4, "band_gap_eV": 0.0, "states_at_fermi_level_per_eV_per_atom": 0.31, "unenhanced_sommerfeld_coefficient_mJ_per_K2_per_mol_of_atoms": 0.74, "density_g_per_cm3": 7.87, "volume_Å3_per_atom": 19.11, "magnetic_order": "none", "dimensions_of_bonding": 3, "is_polar": false, "nearest_neighbours_Å": {"Y–Rh": 2.82, "Mg–Rh": 2.9}, "neighbours": {"Y1": "8 Rh at 2.90 Å, 4 Y at 3.39 Å and 2 Mg at 3.39 Å", "Y2": "8 Rh (2 at 2.82, 4 at 2.92 and 2 at 3.04 Å), 2 Mg at 3.26 Å and 4 Y (2 at 3.40 and 2 at 3.43 Å)", "Y3": "8 Rh (2 at 2.89, 4 at 2.92 and 2 at 2.94 Å) and 6 Y (2 at 3.39, 2 at 3.40 and 2 at 3.43 Å)", "Mg": "8 Rh (4 at 2.90 and 4 at 2.94 Å) and 6 Y (4 at 3.26 and 2 at 3.39 Å)", "Rh1": "6 Y (2 at 2.82, 2 at 2.90 and 2 at 2.94 Å), 2 Mg at 2.94 Å and 5 Rh (1 at 3.33 and 4 at 3.35 Å)", "Rh2": "7 Y at 2.89 to 3.04 Å, 1 Mg at 2.90 Å and 6 Rh (2 at 3.35, 2 at 3.38 and 2 at 3.39 Å)"}, "lowest_mixture_of_other_formulas": [{"formula": "Y3MgRh4", "space_group": "R-3m", "share_of_atoms": 0.667, "formation_energy_eV_per_atom": -0.796, "structure_is_from": "Alexandria"}, {"formula": "YRh", "space_group": "Pm-3m", "share_of_atoms": 0.333, "formation_energy_eV_per_atom": -0.874, "structure_is_from": "the Materials Project"}], "energy_above_that_mixture_meV_per_atom": 0}, "structure": {"cell": {"a": 4.755, "b": 6.781, "c": 14.224}, "sites": [["Y", "2a", 0, 0, 0], ["Y", "4i", 0, 0, 0.3433], ["Y", "4j", 0.5, 0, 0.1699], ["Mg", "2d", 0.5, 0, 0.5], ["Rh", "4h", 0, 0.2543, 0.5], ["Rh", "8l", 0, 0.2502, 0.1656]], "relaxed_in": "r²SCAN", "before_relaxation": {"source": "a calculated one from the Alexandria database", "space_group": "Immm", "cell": {"a": 4.779, "b": 6.821, "c": 14.355}, "sites": [["Y", "2a", 0, 0, 0], ["Y", "4i", 0, 0, 0.3428], ["Y", "4j", 0.5, 0, 0.17], ["Mg", "2d", 0.5, 0, 0.5], ["Rh", "4h", 0, 0.2541, 0.5], ["Rh", "8l", 0, 0.25, 0.1656]]}}, "notes_on_the_results": {"notes": ["The relaxed crystal is itself among the listed phases, one from Alexandria.", "No lower state came from starting with parallel spins."]}, "run_times": {"relaxation_and_ground_state": ["The learned potential PET-MAD, first guess at the structure, which DFT may not use (12 atoms): 13 s on 4 vCPUs (AMD EPYC).", "r²SCAN single point, 4 runs (12 atoms): from 10 s (144 k-points, light settings) to 23 s (144 k-points, spin-polarised, light settings) on 4 vCPUs (AMD EPYC), summing to 71 s.", "r²SCAN single point (12 atoms, 432 k-points): 10 s on 16 vCPUs (AMD EPYC).", "r²SCAN relaxation (12 atoms, 160 k-points, 4 steps): 11 s on 16 vCPUs (AMD EPYC).", "r²SCAN single point with band energies (12 atoms, 192 k-points, bands at 175 k-points): 13 s on 16 vCPUs (AMD EPYC).", "Together these used 15 vCPU-minutes."]}}